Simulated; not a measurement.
{"formula": "InAsTe3", "space_group": "P2_1/m", "property": "dielectric response", "method": {"name": "r²SCAN perturbation theory for the field, and r²SCAN+rVV10 finite displacements for the vibrations, at 0 K", "program": "dft", "known_error": "In our tests against measurements, in r²SCAN, electronic permittivities were typically 5% off (81 crystals)."}, "notes": ["HSE06, or a U, can also open a gap in a crystal that is really a metal, and an insulator's response then doesn't apply to it.", "The remaining notes are on the crystal's structure and ground state.", "The ground state's two gaps alone don't show whether spin–orbit coupling has inverted the bands."], "caution": "The crystal's structure or ground state is in some doubt; see the notes after the results.", "values": {"static_permittivity": null, "electronic_permittivity": null, "ionic_permittivity": null, "refractive_index": null, "principal_refractive_indices": null, "birefringence": null, "reflectance_below_the_gap": null, "electronic_polarisability_Å3_per_formula_unit": null, "static_permittivity_tensor": null, "electronic_permittivity_tensor": null, "born_charges_e": null, "infrared_active_frequencies_cm-1": null, "permittivity_that_each_adds": null, "other_optical_frequencies_cm-1": null, "highest_polar_longitudinal_frequency_cm-1": null}, "structure": {"cell": {"a": 7.06, "b": 4.163, "c": 10.237, "beta": 90.63}, "sites": [["In", "2e", 0.086, 0.25, 0.3245], ["As", "2e", 0.4047, 0.25, 0.702], ["Te", "2e", 0.0841, 0.25, 0.8425], ["Te", "2e", 0.4321, 0.25, 0.1567], ["Te", "2e", 0.7456, 0.25, 0.4979]], "relaxed_in": "r²SCAN+rVV10", "starting_structure": "a calculated one from the Alexandria database"}, "ground_state": {"method": "r²SCAN+rVV10", "program": "dft", "energy_above_hull_meV_per_atom": 25, "magnetic_order": "none"}, "notes_on_the_results": {"notes": ["No permittivity is given. In r²SCAN+rVV10 the crystal has no gap, so it screens a steady field completely.", "The crystal has no gap in r²SCAN+rVV10, and a separate run found one of 0.10 eV in HSE06. Band gap in HSE06, with spin–orbit coupling: 0.09 eV, against 0.10 eV without it. With it the least direct gap is 0.37 eV.", "The remaining notes are on the crystal's structure and ground state.", "The ground state's bands, in r²SCAN+rVV10, touch or overlap only slightly, and that functional can close a real gap."]}}